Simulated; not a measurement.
{"formula": "Mg3Zn9Ga2", "space_group": "Immm", "property": "plasma frequency and Fermi velocity", "method": {"name": "r²SCAN", "program": "The DFT code and BoltzTraP2 26.3.1", "known_error": "In our tests on 28 metals, its plasma frequencies missed the measured ones by 13% in the median and were mostly too high, most of all in the magnets Fe and FeSn, at 1.7 and 2.6 times the measured."}, "notes": ["BoltzTraP2 interpolated the bands from 2900 irreducible k-points. The sums over the Fermi surface are at 300 K, without spin–orbit coupling. The plasma frequency is Drude's, unscreened. All electrons are taken to have one mean free path λ, which isn't calculated. Correlations that make electrons heavier are left out."], "values": {"plasma_frequency_eV": 6.82, "rms_fermi_velocity_1e5_m_per_s": 10.7, "resistivity_times_mean_free_path_1e-16_ohm_m2": 11.9, "lowest_plasma_frequency_eV": 6.13, "highest_plasma_frequency_eV": 7.55, "resistivity_times_mean_free_path_along_best_axis_1e-16_ohm_m2": 9.76, "resistivity_times_mean_free_path_along_worst_axis_1e-16_ohm_m2": 14.2}, "structure": {"cell": {"a": 4.105, "b": 9.879, "c": 11.265}, "sites": [["Mg", "2a", 0, 0, 0], ["Mg", "4i", 0, 0, 0.2798], ["Zn", "2d", 0.5, 0, 0.5], ["Zn", "8l", 0, 0.2795, 0.1558], ["Zn", "8l", 0, 0.3746, 0.3681], ["Ga", "4h", 0, 0.1628, 0.5]], "relaxed_in": "r²SCAN", "starting_structure": "a calculated one from the Alexandria database"}, "ground_state": {"method": "r²SCAN", "program": "dft", "energy_above_hull_meV_per_atom": 72, "magnetic_order": "none"}, "notes_on_the_results": {"notes": ["The plasma frequency is 7.55 eV along a, 6.72 along c and 6.13 along b, with a root mean square of 6.82. On their own k-mesh, these sums have 0.26 states per eV and atom at the Fermi level.", "The resistivity times λ is 9.76 × 10⁻¹⁶ Ω m² along a, 12.5 along c and 14.2 along b, with a harmonic mean of 11.9."]}, "run_times": {"this_property": ["r²SCAN single point with band energies, 10 runs (14 atoms, 192 k-points): from 11 s (bands at 66 k-points) to 54 s (bands at 1,450 k-points) on 16 vCPUs (AMD EPYC), summing to 5.0 min.", "BoltzTraP2, band interpolation and Boltzmann transport, 5 runs (14 atoms): from 12 s (8 bands, 66 irreducible k-points) to 52 s (9 bands, 2,900 irreducible k-points) on 4 vCPUs (Intel Xeon), summing to 1.9 min.", "Together these used 87 vCPU-minutes."]}}